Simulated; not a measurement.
{"material": "amorphous SiO₂/largely crystalline HfO₂ with an oxide layer of 75% Al and 25% B", "family": "dipole layers between amorphous silica and largely crystalline hafnia", "design": {"dopant": "Al", "codopant": "B", "share": 25}, "added_cations_1e14_per_cm2": {"Al": 5.44, "B": 1.81}, "method": "Learned potentials made this structure. NEP89 quenched the two films, and PET-MAD relaxed them, and then, with every mass set to 25 u, melted the middle of the stack at 5000 K, held it at 3200 K for 4.5 ps, cooled it to 1400 K in 9 ps and then to 100 K, and relaxed it. r²SCAN at 500 eV (PAW, Γ point, dipole correction) then relaxed it for up to 12 steps, towards 0.12 eV/Å. Atoms tagged 0 stayed where the potentials put them, and those tagged 2 moved as one body. The undoped stacks' and crystalline oxides' values were calculated beforehand in the DFT code, with the same PAW files. A threshold shift is the vacuum step of a blank, which is the same stack with a layer of HfO₂, less this stack's.", "check_against_measurements": "This method missed its check: for six elements, differences between mean shifts were 0.32 V off, where 0.25 was allowed and predicting no change gives 0.44. That supports a large change's direction, and not its size. The other quantities are unchecked. Measured with Al alone, in other stacks: +40 mV for each 10¹⁴/cm² (Suarez-Segovia et al., IEEE Electron Device Letters), and +0.12 V for 0.56 nm of its oxide (Zheng et al., IEEE Transactions on Electron Devices, 2022). No measured shift was compared for B.", "limits": "There is no silicon channel, gate metal or fixed charge, and the layer was put at the interface by hand. The potentials have no explicit long-range electrostatics. PET-MAD's energies favour large dipoles more than r²SCAN's do, so it probably exaggerates differences between layers. The slab's free faces can set its gap. The melt's height is fixed by an assumed volume for each oxide, which the added thickness mostly repeats.", "note": "This is one small glass. Its step scatters from glass to glass by 0.6 to 1.2 V, depending on the layer, so only the mean of many is a prediction. A state's shares are as the DFT code divides it among the atoms, and another division would give other shares.", "zero_of_the_shifts": "The blank only adds HfO₂ to HfO₂, which should shift nothing, yet its vacuum step lies 0.26 ± 0.05 V from that of the stack with no layer, for an unknown cause. So the zero of these shifts is unsure by about that much, and those from the blank were mostly more negative than the measured ones.", "threshold_shift_of_all_cells_V": {"mean": 0.13, "standard_error": 0.077, "cells": 128, "mean_from_the_stack_with_no_layer": 0.394}, "r2SCAN": {"vacuum_step_hafnia_less_silica_eV": -2.149, "slab_gap_eV": 3.811, "highest_filled_state_shares": {"O": 0.95, "Si": 0.0, "Hf": 0.0, "Al": 0.03, "B": 0.01}, "lowest_empty_state_shares": {"O": 0.4, "Si": 0.0, "Hf": 0.6, "Al": 0.0, "B": 0.0}, "threshold_shift_V": 0.288, "largest_force_left_eV_per_angstrom": 0.11, "dopants": {"Al": {"effective_coordination_number": 4.09, "oxygen_bond_angstrom": 1.794, "share_of_its_oxygens_on_Si": 0.47, "share_of_its_oxygens_on_Hf": 0.37}, "B": {"effective_coordination_number": 2.88, "oxygen_bond_angstrom": 1.37, "share_of_its_oxygens_on_Si": 0.5, "share_of_its_oxygens_on_Hf": 0.17}}, "Si_O_Si_bridges": 41, "oxygens_on_one_Si": 14, "O_O_bonds": 0}, "structure_from_the_learned_potentials": {"cell_angstrom": [10.5, 10.5, 28.0], "elements": "O O O O Si O Si O O O O O Si O O Si Si Si O Si Si O O O Si O Si O O Si O O O Si O O O O O Si Si O O Si O O O O O Si Si O O O O O O Si Si O Si O O O Si Si O O Si O O Si O Hf Hf O O O O O O O O O O O O Hf O O Hf Hf O O O Hf Hf O O Hf O Hf Hf O Hf Hf Hf Hf O O Hf O Hf O O O O O O O O O O Hf O O O O Hf Hf Hf Hf O O O O Hf O Hf O O Hf O O Al Al Al O O O O O Al O O O O O Al B B Al O O", "tags": "01001111001000010100011011110001001000001110110010001011111100011010110121211222221112211222122211121112112111222212111121112122211212222221211111111111111111111111", "positions_angstrom": [[7.958, 3.794, 7.395], [6.306, 8.549, 9.75], [5.118, 6.359, 5.095], [9.864, 5.05, 5.844], [2.911, 9.658, 9.358], [0.306, 10.5, 9.152], [3.102, 4.429, 10.826], [7.396, 4.144, 11.91], [9.252, 0.925, 7.546], [0.346, 1.408, 5.414], [4.613, 4.162, 11.381], [6.62, 9.999, 7.409], [1.799, 3.466, 8.358], [5.679, 4.941, 7.184], [5.818, 0.955, 5.236], [1.761, 0.599, 14.18], [1.825, 1.175, 6.091], [9.061, 0.546, 11.621], [1.164, 7.209, 6.302], [4.845, 2.131, 5.787], [5.746, 4.946, 5.551], [6.382, 3.684, 9.477], [6.071, 6.071, 10.595], [1.703, 10.051, 6.097], [0.959, 1.195, 10.023], [7.102, 8.203, 14.746], [0.934, 8.185, 13.761], [0.013, 3.242, 13.182], [5.318, 7.782, 7.425], [0.31, 5.913, 6.876], [3.46, 8.271, 5.75], [1.97, 3.752, 11.799], [8.858, 8.914, 8.576], [5.643, 9.071, 8.358], [2.838, 8.593, 10.575], [2.117, 8.838, 8.175], [7.311, 4.863, 5.086], [4.976, 3.59, 5.035], [1.847, 2.175, 7.379], [2.095, 8.552, 6.577], [9.582, 7.542, 9.165], [7.24, 6.144, 17.133], [8.432, 0.495, 10.097], [9.296, 1.217, 5.917], [8.976, 9.654, 12.382], [3.074, 3.846, 9.279], [4.357, 10.012, 8.676], [9.771, 6.56, 7.901], [8.466, 6.969, 10.175], [6.4, 3.652, 7.868], [5.002, 7.804, 5.825], [8.697, 2.614, 5.341], [0.483, 7.547, 9.979], [8.28, 0.032, 5.368], [9.92, 7.861, 14.192], [8.274, 1.638, 12.445], [2.637, 5.979, 10.66], [9.233, 10.457, 8.807], [6.168, 4.473, 10.895], [1.342, 7.366, 12.434], [6.719, 10.214, 5.772], [3.318, 1.574, 5.513], [5.481, 2.404, 7.297], [6.037, 4.012, 15.31], [7.156, 2.809, 15.438], [8.514, 4.124, 5.899], [2.487, 0.624, 9.974], [6.064, 8.851, 5.147], [6.985, 7.386, 10.662], [7.14, 7.78, 12.262], [1.253, 4.799, 7.608], [1.826, 7.362, 10.902], [6.258, 2.551, 21.142], [8.714, 9.639, 18.721], [7.722, 2.548, 22.534], [0.62, 1.203, 15.266], [10.163, 4.201, 19.261], [1.004, 6.051, 21.145], [1.005, 9.555, 21.141], [1.007, 2.554, 21.151], [8.98, 9.564, 20.944], [3.769, 7.805, 22.9], [5.099, 9.63, 17.357], [10.061, 2.605, 17.108], [4.484, 8.484, 13.263], [6.575, 4.296, 22.964], [3.732, 9.565, 20.945], [0.742, 0.757, 17.353], [5.045, 2.623, 17.455], [3.767, 4.303, 22.911], [5.145, 7.799, 21.435], [7.727, 6.048, 22.533], [4.926, 4.386, 19.345], [1.33, 7.804, 22.953], [8.983, 2.552, 20.952], [5.139, 0.801, 21.434], [6.119, 4.463, 17.621], [4.604, 0.783, 19.262], [10.135, 9.458, 17.25], [10.389, 0.804, 21.436], [2.138, 2.022, 17.85], [6.475, 8.071, 16.738], [3.737, 9.382, 18.846], [6.58, 7.799, 22.96], [3.516, 6.091, 18.879], [6.164, 0.826, 17.364], [7.727, 9.552, 22.53], [3.662, 2.672, 18.87], [10.163, 0.859, 19.157], [4.6, 5.741, 17.22], [2.477, 6.051, 22.53], [6.254, 9.55, 21.145], [2.476, 2.552, 22.539], [9.015, 4.303, 22.907], [2.163, 6.255, 17.098], [1.323, 0.801, 22.963], [7.614, 4.407, 19.054], [3.929, 5.067, 14.766], [2.322, 7.753, 19.148], [4.529, 7.799, 15.797], [9.014, 0.8, 22.909], [10.104, 7.886, 19.307], [2.411, 4.37, 18.874], [8.626, 6.209, 18.786], [6.572, 0.801, 22.959], [0.125, 1.096, 11.415], [3.765, 0.804, 22.907], [1.326, 4.305, 22.965], [10.392, 7.804, 21.432], [8.803, 2.684, 18.776], [0.904, 7.889, 17.725], [10.391, 4.3, 21.439], [7.548, 9.769, 16.997], [8.982, 6.054, 20.948], [9.019, 7.805, 22.901], [3.734, 6.049, 20.948], [2.476, 9.556, 22.529], [3.732, 2.556, 20.953], [5.139, 4.297, 21.439], [10.158, 6.145, 17.461], [6.256, 6.047, 21.148], [0.87, 4.461, 17.518], [4.858, 7.733, 19.28], [7.566, 0.967, 18.865], [3.465, 6.334, 15.852], [8.637, 3.254, 12.767], [3.606, 8.892, 14.672], [6.549, 1.34, 15.408], [0.964, 4.12, 15.62], [5.954, 5.817, 13.782], [2.015, 1.895, 13.236], [1.136, 9.789, 13.457], [8.424, 8.451, 13.486], [7.541, 2.97, 17.036], [2.116, 9.726, 17.652], [8.533, 3.188, 14.62], [3.073, 0.053, 14.934], [7.591, 7.96, 18.746], [10.363, 2.903, 15.098], [5.256, 4.974, 14.536], [1.328, 2.963, 12.704], [5.87, 7.533, 13.539], [0.797, 2.733, 9.484], [2.087, 7.84, 14.927]]}, "structure_after_r2SCAN": {"cell_angstrom": [10.5, 10.5, 28.0], "elements": "O O O O Si O Si O O O O O Si O O Si Si Si O Si Si O O O Si O Si O O Si O O O Si O O O O O Si Si O O Si O O O O O Si Si O O O O O O Si Si O Si O O O Si Si O O Si O O Si O Hf Hf O O O O O O O O O O O O Hf O O Hf Hf O O O Hf Hf O O Hf O Hf Hf O Hf Hf Hf Hf O O Hf O Hf O O O O O O O O O O Hf O O O O Hf Hf Hf Hf O O O O Hf O Hf O O Hf O O Al Al Al O O O O O Al O O O O O Al B B Al O O", "tags": "01001111001000010100011011110001001000001110110010001011111100011010110121211222221112211222122211121112112111222212111121112122211212222221211111111111111111111111", "positions_angstrom": [[7.958, 3.794, 7.395], [6.335, 8.626, 9.743], [5.118, 6.359, 5.095], [9.864, 5.05, 5.844], [2.895, 9.727, 9.328], [0.27, 10.499, 9.198], [3.018, 4.589, 10.8], [7.245, 4.353, 11.904], [9.252, 0.925, 7.546], [0.346, 1.408, 5.414], [4.512, 4.3, 11.379], [6.62, 9.999, 7.409], [1.799, 3.466, 8.358], [5.679, 4.941, 7.184], [5.818, 0.955, 5.236], [1.544, 0.965, 14.144], [1.825, 1.175, 6.091], [8.988, 0.71, 11.566], [1.164, 7.209, 6.302], [4.845, 2.131, 5.787], [5.746, 4.946, 5.551], [6.318, 3.744, 9.478], [5.994, 6.188, 10.511], [1.703, 10.051, 6.097], [0.922, 1.242, 10.001], [6.975, 8.576, 14.653], [0.813, 8.491, 13.674], [-0.177, 3.543, 13.095], [5.318, 7.782, 7.425], [0.31, 5.913, 6.876], [3.46, 8.271, 5.75], [1.784, 4.033, 11.72], [8.858, 8.914, 8.576], [5.643, 9.071, 8.358], [2.787, 8.735, 10.594], [2.117, 8.838, 8.175], [7.311, 4.863, 5.086], [4.976, 3.59, 5.035], [1.847, 2.175, 7.379], [2.095, 8.552, 6.577], [9.556, 7.544, 9.15], [6.91, 6.683, 17.014], [8.376, 0.555, 10.05], [9.296, 1.217, 5.917], [8.91, 9.851, 12.378], [3.031, 3.928, 9.295], [4.357, 10.012, 8.676], [9.771, 6.56, 7.901], [8.451, 6.979, 10.183], [6.4, 3.652, 7.868], [5.002, 7.804, 5.825], [8.697, 2.614, 5.341], [0.458, 7.596, 9.936], [8.28, 0.032, 5.368], [9.84, 8.099, 14.193], [8.192, 1.838, 12.335], [2.638, 6.158, 10.66], [9.208, 10.461, 8.805], [6.049, 4.598, 10.847], [1.205, 7.634, 12.376], [6.719, 10.214, 5.772], [3.318, 1.574, 5.513], [5.481, 2.404, 7.297], [5.765, 4.57, 15.18], [6.861, 3.348, 15.306], [8.514, 4.124, 5.899], [2.46, 0.711, 9.901], [6.064, 8.851, 5.147], [6.976, 7.447, 10.644], [7.116, 7.94, 12.213], [1.253, 4.799, 7.608], [1.775, 7.506, 10.875], [5.819, 3.156, 21.012], [8.307, 10.224, 18.601], [7.284, 3.154, 22.405], [0.398, 1.642, 15.189], [9.752, 4.816, 19.105], [0.566, 6.657, 21.016], [0.567, 10.161, 21.012], [0.569, 3.16, 21.022], [8.542, 10.17, 20.815], [3.33, 8.41, 22.771], [4.731, 10.17, 17.234], [9.742, 3.125, 16.975], [4.472, 9.09, 13.106], [6.136, 4.902, 22.834], [3.294, 10.171, 20.816], [0.372, 1.293, 17.276], [4.703, 3.195, 17.338], [3.329, 4.908, 22.782], [4.706, 8.405, 21.306], [7.289, 6.654, 22.404], [4.53, 4.992, 19.215], [0.892, 8.409, 22.824], [8.545, 3.158, 20.823], [4.7, 1.407, 21.304], [5.75, 5.029, 17.481], [4.234, 1.361, 19.14], [9.748, 10.025, 17.16], [9.95, 1.41, 21.307], [1.799, 2.474, 17.834], [6.188, 8.604, 16.603], [3.356, 9.972, 18.708], [6.142, 8.405, 22.83], [3.133, 6.676, 18.739], [5.776, 1.372, 17.216], [7.289, 10.158, 22.401], [3.307, 3.252, 18.745], [9.752, 1.44, 19.058], [4.238, 6.325, 17.1], [2.039, 6.657, 22.401], [5.816, 10.156, 21.016], [2.037, 3.158, 22.41], [8.576, 4.909, 22.778], [1.802, 6.868, 16.966], [0.885, 1.407, 22.834], [7.21, 4.963, 18.944], [3.612, 5.565, 14.692], [1.924, 8.33, 19.06], [4.381, 8.286, 15.61], [8.576, 1.406, 22.78], [9.687, 8.461, 19.199], [2.029, 4.933, 18.682], [8.247, 6.757, 18.66], [6.133, 1.407, 22.83], [0.058, 1.232, 11.379], [3.327, 1.41, 22.778], [0.888, 4.911, 22.836], [9.954, 8.41, 21.302], [8.426, 3.254, 18.634], [0.522, 8.463, 17.652], [9.953, 4.906, 21.31], [7.187, 10.347, 16.856], [8.543, 6.66, 20.818], [8.581, 8.411, 22.772], [3.296, 6.654, 20.818], [2.038, 10.161, 22.4], [3.294, 3.162, 20.824], [4.701, 4.903, 21.31], [9.776, 6.741, 17.323], [5.818, 6.653, 21.019], [0.487, 5.076, 17.365], [4.451, 8.324, 19.158], [7.169, 1.557, 18.718], [3.133, 6.915, 15.687], [8.491, 3.456, 12.676], [3.508, 9.388, 14.474], [6.192, 1.906, 15.296], [0.645, 4.629, 15.502], [5.582, 6.283, 13.575], [1.832, 2.212, 13.161], [0.943, 10.116, 13.464], [8.342, 8.656, 13.453], [7.232, 3.573, 16.895], [1.74, 10.248, 17.5], [8.289, 3.55, 14.505], [2.887, 0.476, 14.872], [7.202, 8.525, 18.605], [10.111, 3.337, 15.012], [4.922, 5.479, 14.395], [1.138, 3.26, 12.621], [5.737, 7.989, 13.405], [0.761, 2.769, 9.451], [2.067, 8.209, 14.736]]}, "run_times": ["melt and quench of 2 cells with the learned potential PET-MAD, 64 runs (164 atoms): 2,180 to 7,327 s each on 4 vCPUs (AMD EPYC, Intel Xeon).", "r²SCAN relaxation, 128 runs (164 atoms): 112 to 1,046 s each on 16 vCPUs (AMD EPYC, Intel Xeon).", "HSE06 single point, 4 runs (164 atoms): 366 to 703 s each on 16 vCPUs (AMD EPYC)."]}